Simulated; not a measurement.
{"formula": "Ca(OH)2", "space_group": "P-3m1", "property": "the optical frequencies, with the atoms that move in each", "method": {"name": "lattice dynamics at Γ, starting from the crystal as relaxed in rev-vdW-DF2", "program": "VASP 6.6.1", "run_in": "rev-vdW-DF2", "as_run": ["VASP calculated the vibrations at Γ from displacements in rev-vdW-DF2, for the relaxed crystal."], "in_general": "The harmonic frequencies at the zone centre of the primitive cell are calculated in the ground state's own method and magnetic order, for a metal or an insulator. They leave out the longitudinal shift, anharmonicity and the rest of the zone, so they can't show that a crystal is stable. Against 15 or more crystals' measurements, r²SCAN's and HSE06's highest frequency was typically 2 or 3% off, more if soft. Our DFT code gives the force constants, or VASP the forces on displaced atoms, from which our own scripts take them. The scripts impose the crystal's symmetry and the acoustic sum rule, and find the modes."}, "notes": ["VASP calculated the vibrations at Γ from displacements in rev-vdW-DF2, for the relaxed crystal."], "structure": {"cell": {"a": 3.582, "c": 4.828}, "sites": [["Ca", "1a", 0, 0, 0], ["O", "2d", "1/3", "2/3", 0.2375], ["H", "2d", "1/3", "2/3", 0.4392]], "relaxed_in": "rev-vdW-DF2", "starting_structure": "a measured one from the Crystallography Open Database"}, "values": {"lowest_optical_vibration_at_Γ_in_cm⁻¹": 249, "highest_vibration_at_Γ_without_the_longitudinal_shift_in_cm⁻¹": 3632}, "notes_on_the_results": {"notes": ["Optical vibrations at Γ in cm⁻¹, each with the element that has the largest share of its kinetic energy: 249 (×2, 99% O), 271 (×2, 55% O), 328 (×2, 86% H), 345 (51% O), 367 (94% O), 698 (×2, 99% H), 3611 (94% H), 3632 (94% H). In a polar crystal these are the transverse frequencies.", "Each element's frequency in cm⁻¹, if one of its atoms moved in every primitive cell, all in step, with the other atoms held, as a root mean square over sites and directions: Ca 208, O 566 and H 2077. That leaves out the forces between an atom and its own copies, the nearest 3.6 Å away, so an atom that moved alone could be far faster. The root mean square of all the frequencies at Γ, with the three acoustic ones as zero, is 1365 cm⁻¹."]}, "run_times": {"this_calculation": ["VASP, rev-vdW-DF2 forces in one displaced cell for Γ phonons, 5 runs (5 atoms, 240 k-points): 30 to 38 s each on 16 vCPUs (AMD EPYC), summing to 2.8 min."]}}